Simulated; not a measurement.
{"formula": "MgAu2Ge", "space_group": "P2_1/m", "property": "plasma frequency and Fermi velocity", "method": {"name": "r²SCAN", "program": "The DFT code and BoltzTraP2 26.3.1", "known_error": "In our tests on 28 metals, its plasma frequencies missed the measured ones by 13% in the median and were mostly too high, most of all in the magnets Fe and FeSn, at 1.7 and 2.6 times the measured."}, "notes": ["BoltzTraP2 interpolated the bands from 1090 irreducible k-points. The sums over the Fermi surface are at 300 K, without spin–orbit coupling. The plasma frequency is Drude's, unscreened. All electrons are taken to have one mean free path λ, which isn't calculated. Correlations that make electrons heavier are left out."], "values": {"plasma_frequency_eV": 5.79, "rms_fermi_velocity_1e5_m_per_s": 8.81, "resistivity_times_mean_free_path_1e-16_ohm_m2": 13.4, "lowest_plasma_frequency_eV": 5.1, "highest_plasma_frequency_eV": 6.38, "resistivity_times_mean_free_path_along_best_axis_1e-16_ohm_m2": 11.0, "resistivity_times_mean_free_path_along_worst_axis_1e-16_ohm_m2": 17.1}, "structure": {"cell": {"a": 3.57, "b": 7.028, "c": 6.082, "beta": 106.26}, "sites": [["Mg", "2e", 0.0309, 0.25, 0.0633], ["Au", "4f", 0.3855, 0.044, 0.7617], ["Ge", "2e", 0.7628, 0.25, 0.5115]], "relaxed_in": "r²SCAN", "starting_structure": "a calculated one from the Alexandria database"}, "ground_state": {"method": "r²SCAN", "program": "dft", "energy_above_hull_meV_per_atom": 124, "magnetic_order": "none"}, "notes_on_the_results": {"notes": ["The plasma frequency is 6.38 eV along a, 5.81 along b and 5.10 normal to the ab plane, with a root mean square of 5.79. On their own k-mesh, these sums have 0.30 states per eV and atom at the Fermi level.", "The resistivity times λ is 11.0 × 10⁻¹⁶ Ω m² along a, 13.6 along b and 17.1 normal to the ab plane, with a harmonic mean of 13.4."]}, "run_times": {"this_property": ["r²SCAN single point with band energies, 5 runs (8 atoms, 320 k-points): from 12 s to 15 s (both of those: bands at 320 k-points) on 16 vCPUs, summing to 67 s.", "BoltzTraP2, band interpolation and Boltzmann transport, 3 runs (8 atoms, 4 bands): from 12 s (156 irreducible k-points) to 18 s (1,090 irreducible k-points) on 4 vCPUs (AMD EPYC), summing to 43 s.", "Together these used 21 vCPU-minutes."]}}